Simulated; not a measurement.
{"formula": "K3SbS4", "space_group": "Cmc2_1", "property": "the electronic and static permittivities, Born charges and optical vibrations at Γ", "method": {"name": "the dielectric response, starting from the crystal as relaxed in BLYP", "program": "our DFT code", "run_in": "BLYP", "as_run": ["Our DFT code calculated the response to a field and the vibrations at Γ by perturbation theory in BLYP, for the relaxed crystal."], "by_quantity": ["birefringence: BLYP, of the electrons alone, at long wavelengths; in size", "refractive index: BLYP, of the electrons alone, at long wavelengths"], "in_general": "Perturbation theory gives the electronic permittivity and, except in most magnets, the Born charges. Where it can't take the ground state's functional, another stands in. Harmonic vibrations give the ions' part. Against measurements, r²SCAN's electronic permittivity was typically 5% off (HSE06's 2%), at worst 31% high or 66% low, and the top frequency 3%. Across 120 crystals, r²SCAN's static permittivity was typically 4% off below 20, and 21% above. Our DFT code gives the electrons' response and force constants. A repeat uses VASP. Our own scripts take slopes where runs give only forces or Berry phases, impose symmetry and sum rules, find the modes, and apply Gonze and Lee's formulas."}, "notes": ["Our DFT code calculated the response to a field and the vibrations at Γ by perturbation theory in BLYP, for the relaxed crystal."], "caution": "Some of these results are doubtful; see the notes after them.", "values": {"electronic_permittivity": 3.62, "static_permittivity": 10.5, "refractive_index": 1.902, "birefringence": 0.017, "lowest_optical_vibration_at_Γ_in_cm⁻¹": -18, "highest_vibration_at_Γ_without_the_longitudinal_shift_in_cm⁻¹": 342, "highest_vibration_at_Γ_with_the_longitudinal_shift_in_cm⁻¹": 352}, "structure": {"cell": {"a": 11.19, "b": 11.805, "c": 7.974}, "sites": [["K", "4a", 0, 0.1892, 0], ["K", "8b", 0.2157, 0.4582, 0.0021], ["Sb", "4a", 0, 0.2589, 0.5009], ["S", "4a", 0, 0.0761, 0.3678], ["S", "4a", 0, 0.4048, 0.2903], ["S", "8b", 0.1749, 0.2767, 0.6721]], "relaxed_in": "BLYP", "starting_structure": "a measured one from the Crystallography Open Database"}, "notes_on_the_results": {"notes": ["Electronic permittivity ε∞, with the ions held: 3.65 along a, 3.58 along b and 3.63 along c, with a mean of 3.62. Well below the gap and above the vibrations, the mean gives a refractive index of 1.902, and the birefringence is 0.017.", "Born charges in e, as means over directions: K1 +1.23 (principal values +1.12, +1.12 and +1.45), K2 +1.22 (principal values +1.05, +1.12 and +1.48), Sb +2.67, S1 −1.64 (principal values −2.24, −1.39 and −1.27), S2 −1.61 (principal values −2.21, −1.31 and −1.29), S3 −1.55 (principal values −2.07, −1.34 and −1.24). For a shift and a field along c they are +1.45, +1.12, +2.69, −1.36, −1.91 and −1.56.", "Static permittivity, with the ions free and the cell held: 15.0 along a, 8.05 along b and 8.35 along c, with a mean of 10.5. Of the 6.84 that the ions add to the mean, 2.76 comes from the vibration at 32 cm⁻¹ (kinetic energy 83% K) and 0.57 from that at 68 cm⁻¹ (79% K and 14% Sb). No mean frequency of the polar vibrations is given, since the lowest vibration came out imaginary.", "Optical vibrations at Γ, without the longitudinal shift, run from 18i to 342 cm⁻¹, and number 45. The lowest one's kinetic energy is 75% K and 19% S, and the highest one's 72% S and 27% Sb. With the field that a long polar wave brings, the highest frequency in any direction is 352 cm⁻¹.", "The lowest frequency is too near zero to tell whether the crystal would distort, since for such a vibration a real one under 20 cm⁻¹ can't be told from an imaginary one.", "By site, the lowest vibration's kinetic energy is 57% K1, 19% S3 and 18% K2."], "on_the_method": {"caveats": ["No mean frequency of the polar vibrations is given, since the lowest vibration came out imaginary.", "The lowest frequency is too near zero to tell whether the crystal would distort, since for such a vibration a real one under 20 cm⁻¹ can't be told from an imaginary one."]}}, "run_times": {"this_calculation": ["Our DFT code, BLYP DFPT Γ-point phonons, permittivity and Born charges with their ground state (16 atoms, 32 k-points, 32-point k-mesh for the density and further k-points of its own for the field's response): 52 s on 16 vCPUs (AMD EPYC)."]}}